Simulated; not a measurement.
{"formula": "Ba8NiAu2Zn", "space_group": "P2/m", "property": "magnetic moments under pressure", "method": {"name": "r²SCAN, from cells of slightly less and more volume with the shape and atoms relaxed, at 0 K", "program": "dft", "known_error": "In our tests of r²SCAN on three strongly magnetic metals, the net moment's fall with pressure was within 12% of the measured one in two of them, but three times too small in YFe₂, and in 29 crystals whose d ln m/d ln V was 1 or more, another meta-GGA found no magnetic order in half, and typically differed by a factor of two in the rest."}, "notes": ["The values leave out spin–orbit coupling."], "caution": "Some of these results are doubtful; see the notes after them.", "values": {"log_moment_slope_with_log_volume": null, "hydrostatic_bulk_modulus_GPa": 15.2}, "structure": {"cell": {"a": 7.67, "b": 9.694, "c": 7.806, "beta": 91.12}, "sites": [["Ba", "2m", 0.277, 0, 0.6958], ["Ba", "2n", 0.2896, 0.5, 0.6822], ["Ba", "4o", 0.2085, 0.2303, 0.184], ["Ni", "1a", 0, 0, 0], ["Au", "2l", 0.5, 0.246, 0.5], ["Zn", "1b", 0, 0.5, 0]], "relaxed_in": "r²SCAN", "starting_structure": "a calculated one from the Alexandria database"}, "ground_state": {"method": "r²SCAN", "program": "dft", "energy_above_hull_meV_per_atom": 65, "magnetic_order": "ferromagnetic", "kind_of_order_is_decided_in_this_method": false}, "notes_on_the_results": {"notes": ["With 2% less and more volume (steps of 0.02 in ln V), and the shape and atoms relaxed, in the same magnetic order, the pressure changes by +0.30 and −0.31 GPa, which is a bulk modulus of 15.2 GPa. Each 1% of volume changes a by 0.50%, b by 0.35% and c by 0.14%, and the angles too.", "The integral of the spin density's size, which is 0.13 μB per atom, changes by +5.85% when squeezed and by −2.90% when stretched. Those make no single slope, as where the spin state changes. The squeezed side alone gives a d ln m/d ln V of −2.92 and the stretched side −1.45, and neither counts as a result.", "The remaining notes are on the crystal's structure and ground state.", "The magnetic order is undecided, since no order with opposed spins was tried. DFT often gives a metal weak moments that the real one lacks, so this one's may not be real."]}, "run_times": {"this_property": ["r²SCAN relaxation in a fixed cell, 9 runs (12 atoms, 150 k-points, spin-polarised): from 3.1 min (3 steps) to 13 min (4 steps) on 16 vCPUs (Intel Xeon), summing to 73 min."]}}